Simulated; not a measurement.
{"formula": "Y3InC", "space_group": "Pm-3m", "property": "vacancy", "of": {"defect": "In vacancy", "charge": 0}, "method": {"name": "r²SCAN supercell, relaxed in a fixed cell", "program": "dft", "known_error": "In 25 pure metals the vacancy's energy was 0.3 eV from the measured one on average and up to 1.1 eV off; no alloy or metallic compound was checked, and of magnetic compounds only two oxides, whose O vacancies were 0.3 and 0.9 eV too high."}, "caution": "The crystal's structure or ground state is in some doubt; see the notes after the results.", "structure": {"cell": {"a": 4.919}, "sites": [["Y", "3c", 0, 0.5, 0.5], ["In", "1a", 0, 0, 0], ["C", "1b", 0.5, 0.5, 0.5]], "relaxed_in": "r²SCAN", "starting_structure": "a calculated one from the Materials Project"}, "values": {"formation_energy_with_its_atom_put_in_its_element_eV": null, "element_as": null, "change_of_net_moment_muB": null}, "ground_state": {"method": "r²SCAN", "program": "dft", "energy_above_hull_meV_per_atom": 0, "magnetic_order": "none"}, "notes_on_the_results": {"notes": ["Its energy isn't settled. It seems to shift the Fermi level of so small a supercell, which can make its energy far too high. In a supercell of 50 atoms that repeats every 11.0 Å, the calculation gave 4.22 eV for the vacancy, against tetragonal In (space group I4/mmm). A lone vacancy's energy in this crystal may be very different, so nothing here counts as a value. A learned potential (PET-OMat) gave DFT its first guess.", "The remaining notes are on the crystal's structure and ground state.", "The ground state's bands, in r²SCAN, touch or overlap only slightly, and that functional can close a real gap."]}, "run_times": {"this_property": ["The learned potential PET-OMat, relaxations of a supercell with a vacancy (49 atoms, 1 defect position): 25 s on 16 vCPUs (AMD EPYC).", "r²SCAN relaxation in a fixed cell, 2 runs (18 k-points, 4 steps): 45 s (49 atoms) and 46 s (50 atoms) on 16 vCPUs (Intel Xeon).", "r²SCAN single point, 2 runs (5 atoms): 10 s (180 k-points) and 29 s (1,440 k-points) on 4 vCPUs (Intel Xeon).", "r²SCAN single point, 2 runs (49 atoms): 34 s (18 k-points) and 91 s (144 k-points) on 16 vCPUs.", "Together these used 67 vCPU-minutes.", "Its runs, timed or not, include those on the perfect crystal, but not any shared ones behind its element's energy."]}}